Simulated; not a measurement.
{"formula": "Tl2U3S8", "space_group": "C2/m", "property": "orbital make-up of the electronic states", "method": {"name": "r²SCAN+rVV10, with Löwdin's projections of the states", "program": "our DFT code", "known_error": "In our tests on 61 crystals, our DFT code and VASP agreed within 0.05 eV on a centre and 1 point on a share nine times in ten, but another choice of orbitals often changes a share by 10 to 60% of itself, and typically moves a centre by 0.1 eV, or by 0.3 for an early metal's d and 0.7 for a metal's p."}, "notes": ["Our DFT code projects the states on free atoms' orbitals, made orthogonal by Löwdin's method, and our own script averages over energy, so counts and shares are approximate.", "A shell's centre is the mean energy of the middle 80% of its filled states, over all its element's atoms, and its marks are the means around their 10% and 90% points. Its count includes its share of the bonds, so a formally empty shell has one too.", "Energies are from the Fermi level, and states are counted down to −12 eV, or −17 for Tl 6s, Tl 6p, U 6d and S 3p. A shell may have gaps between its marks, so its centre is a mean and needn't be a level. Weight in a distant band can pull a mark far out, and the centre too.", "In reality the 5f states of U are much changed by spin–orbit coupling and by correlation, which are left out, so their figures are only a rough guide.", "Densities of states are of both spins, and are converged to about 5%, except beside narrow peaks and in dips. Those at the Fermi level are averaged over about 0.1 eV, so beside a steep edge they take in its tail.", "The rest of the states lies in shells that aren't named, such as most elements' outer s, or in no orbital, as between the atoms. Most metals' empty p shells aren't projected on, so their neighbours' counts and shares take in part of that weight.", "The d shell of U is wide enough to take in part of the neighbours' states, so its weight in the filled states and at the Fermi level can be too high.", "These states are calculated without spin–orbit coupling, which would split Tl 6p.", "The remaining notes are on the crystal's structure and ground state.", "A partly filled 5f shell has several states in r²SCAN, and a calculation can end in one that is up to 0.1 eV per atom above the lowest, with another gap and another ranking of the magnetic orders.", "The ground state's moments on uranium are the spins alone, without the orbital moments that spin–orbit coupling brings. The real moments on uranium, and their order, may be quite different, or they may vanish.", "r²SCAN puts the filled 5f levels of uranium too high and the empty ones too low, which can close a gap, and then makes its magnetic order unreliable.", "r²SCAN+rVV10 can give a metal moments that are too large, or that the real one lacks, and can choose the wrong order."], "caution": "The crystal's structure or ground state is in some doubt; see the notes after the results.", "values": {"filled_shells": {"Tl 6s": {"electrons_per_atom": 1.9, "centre_eV": -4.46, "lower_mark_eV": -5.8, "upper_mark_eV": -1.2}, "Tl 6p": {"electrons_per_atom": 0.8, "centre_eV": null, "lower_mark_eV": null, "upper_mark_eV": -2.1}, "U 6d": {"electrons_per_atom": 2.5, "centre_eV": null, "lower_mark_eV": null, "upper_mark_eV": -2.3}, "U 5f": {"electrons_per_atom": 2.8, "centre_eV": -1.44, "lower_mark_eV": -2.9, "upper_mark_eV": -0.4}, "S 3p": {"electrons_per_atom": 4.4, "centre_eV": -2.8, "lower_mark_eV": -4.2, "upper_mark_eV": -1.6}}, "states_at_the_fermi_level_per_eV_per_atom": 0.086, "mean_states_per_eV_per_atom_in_ranges_from_the_fermi_level": {"−1.5 to 0 eV": 0.41, "−0.3 to 0 eV": 0.22, "0 to 0.3 eV": 0.12, "0 to 1.5 eV": 1.19}, "shares_at_the_fermi_level_percent": {"U 5f": 78, "S 3p": 10, "U 6d": 7, "Tl 6p": 1, "Tl 6s": 1, "the rest": 3}, "states_at_the_fermi_level_per_eV_per_atom_of_its_element": {"Tl 6s": 0.004, "Tl 6p": 0.005, "U 6d": 0.028, "U 5f": 0.29, "S 3p": 0.014}}, "structure": {"cell": {"a": 14.722, "b": 8.079, "c": 6.908, "beta": 109.14}, "sites": [["Tl", "4i", 0.2728, 0, 0.8424], ["U", "2a", 0, 0, 0], ["U", "4h", 0, 0.2591, 0.5], ["S", "4i", 0.0994, 0, 0.4013], ["S", "4i", 0.3907, 0, 0.5383], ["S", "8j", 0.1004, 0.2243, 0.8934]], "relaxed_in": "r²SCAN+rVV10", "starting_structure": "a calculated one from the Open Quantum Materials Database"}, "ground_state": {"method": "r²SCAN+rVV10", "program": "our DFT code", "energy_above_hull_meV_per_atom": 69, "magnetic_order": "ferrimagnetic", "kind_of_order_is_decided_in_this_method": false}, "notes_on_the_results": {"notes": ["Part of Tl 6p lies far down, among the s bands, which pull its lower mark down to −12.4 eV, and can pull its centre too, which comes out at −4.61 eV, so neither is given as a value.", "Part of U 6d lies far down, among the s bands, which pull its lower mark down to −12.7 eV, and can pull its centre too, which comes out at −4.92 eV, so neither is given as a value.", "Within 1.5 eV of the Fermi level the density of states, per eV and atom and averaged over about 0.1 eV, is highest (2.06) at +1.35 eV. Unaveraged, it is under 0.002, as in a gap or a very light band, from about −0.57 to −0.32 eV.", "The remaining notes are on the crystal's structure and ground state.", "The magnetic order is undecided, since the lowest states are too close to rank with confidence.", "The ground state's bands, in r²SCAN+rVV10, touch or overlap only slightly, and that functional can close a real gap.", "Spin–orbit coupling takes the ground state's density of states at the Fermi level from 0.09 to 0.14 per eV per atom."]}, "run_times": {"this_property": ["Our DFT code, r²SCAN+rVV10 single point with density of states (13 atoms, 150 k-points, 10×10×10 k-mesh for the density of states, spin-polarised): 2.3 min on 16 vCPUs (AMD EPYC)."]}}